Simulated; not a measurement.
{"material": "amorphous SiO₂/largely crystalline HfO₂ with an oxide layer of B", "family": "dipole layers between amorphous silica and largely crystalline hafnia", "design": {"dopant": "B", "codopant": null, "share": 50}, "added_cations_1e14_per_cm2": {"B": 7.26}, "method": "Learned potentials made this structure. NEP89 quenched the two films, and PET-MAD relaxed them, and then, with every mass set to 25 u, melted the middle of the stack at 5000 K, held it at 3200 K for 4.5 ps, cooled it to 1400 K in 9 ps and then to 100 K, and relaxed it. r²SCAN at 500 eV (PAW, Γ point, dipole correction) then relaxed it for up to 12 steps, towards 0.12 eV/Å. Atoms tagged 0 stayed where the potentials put them, and those tagged 2 moved as one body. A threshold shift is the vacuum step of a blank, which is the same stack with a layer of HfO₂, less this stack's.", "check_against_measurements": "This method missed its check: for six elements, differences between mean shifts were 0.32 V off, where 0.25 was allowed and predicting no change gives 0.44. That supports a large change's direction, and not its size. The other quantities are unchecked. No measured shift was compared for B.", "limits": "There is no silicon channel, gate metal or fixed charge, and the layer was put at the interface by hand. The potentials have no explicit long-range electrostatics. PET-MAD's energies favour large dipoles more than r²SCAN's do, so it probably exaggerates differences between layers. The slab's free faces can set its gap.", "note": "This is one small glass. Its step scatters by about 0.8 V from glass to glass, so only the mean of many is a prediction. A state's shares are as the DFT code divides it among the atoms, and another division would give other shares.", "caution": "Some of these results are doubtful; see the notes after them.", "zero_of_the_shifts": "The blank only adds HfO₂ to HfO₂, which should shift nothing, yet its vacuum step lies 0.26 ± 0.05 V from that of the stack with no layer, for an unknown cause. So the zero of these shifts is unsure by about that much, and those from the blank were mostly more negative than the measured ones. This layer's mean shift is negative from the blank and positive from the stack with no layer, so the calculation doesn't show which way it moves a threshold.", "threshold_shift_of_all_cells_V": {"mean": -0.07, "standard_error": 0.08, "cells": 127, "mean_from_the_stack_with_no_layer": 0.189}, "r2SCAN": {"vacuum_step_hafnia_less_silica_eV": 0.092, "slab_gap_eV": 2.33, "highest_filled_state_shares": {"O": 0.95, "Si": 0.0, "Hf": 0.05, "B": 0.0}, "lowest_empty_state_shares": {"O": 0.48, "Si": 0.51, "Hf": 0.0, "B": 0.0}, "threshold_shift_V": -1.182, "largest_force_left_eV_per_angstrom": 0.086, "dopants": {"B": {"effective_coordination_number": 2.85, "oxygen_bond_angstrom": 1.355, "share_of_its_oxygens_on_Si": 0.1, "share_of_its_oxygens_on_Hf": 0.8}}, "Si_O_Si_bridges": 44, "oxygens_on_one_Si": 7, "O_O_bonds": 0}, "structure_from_the_learned_potentials": {"cell_angstrom": [10.5, 10.5, 29.0], "elements": "O O O Si O O Si Si O O O O O O Si O O Si Si O O O Si O O Si Si Si Si O O O Si Si O O O O O O O O O Si O Si O O O O O O Si Si Si O Si O Si O Si O O Si O Si Si O O O O O O O Hf Hf O O O Hf O O O Hf O Hf Hf O O O O Hf O Hf O O Hf O Hf O Hf O O Hf O Hf O O O O O O Hf O O O O Hf Hf Hf O O O O O Hf O Hf O O O Hf Hf Hf O O Hf O Hf O O O O O B O O B O O O O B O B B B B O O B O O O", "tags": "01010100010011000111100111110000001010000111001100110011100000001111001121211112211112222111111121111222212212222111221122211112121121122122112111111111111111111111", "positions_angstrom": [[1.491, 1.993, 8.944], [2.453, 4.31, 10.262], [9.067, 2.102, 5.439], [1.365, 9.547, 13.264], [9.126, 8.83, 7.596], [4.693, 5.441, 11.129], [10.117, 4.784, 8.32], [3.852, 3.66, 6.608], [1.049, 8.034, 7.663], [5.531, 7.929, 10.474], [8.272, 7.332, 5.596], [5.706, 0.946, 8.166], [7.119, 2.044, 10.018], [0.333, 10.164, 9.167], [5.2, 6.271, 7.222], [8.322, 10.027, 5.401], [3.523, 3.583, 8.168], [0.461, 1.126, 9.863], [3.052, 5.583, 11.094], [2.427, 5.396, 12.553], [8.069, 8.561, 11.558], [2.605, 4.09, 5.695], [10.39, 8.672, 8.599], [1.099, 1.263, 11.347], [9.472, 6.413, 11.968], [8.316, 2.298, 11.118], [6.701, 9.163, 10.948], [8.789, 5.28, 11.025], [1.323, 4.971, 6.07], [8.034, 4.657, 5.792], [4.728, 7.453, 6.216], [4.507, 6.543, 8.67], [7.152, 0.854, 8.917], [3.943, 8.838, 6.512], [2.864, 7.168, 10.416], [4.949, 4.838, 6.518], [9.9, 4.899, 9.888], [9.481, 3.463, 7.616], [6.614, 1.457, 5.72], [8.233, 0.871, 7.698], [0.058, 4.29, 5.33], [7.148, 9.89, 9.597], [3.147, 2.311, 12.867], [3.923, 7.823, 9.364], [1.112, 4.947, 7.698], [1.286, 8.006, 6.05], [9.526, 1.786, 10.154], [3.489, 1.8, 10.426], [4.82, 10.1, 6.085], [6.773, 6.34, 7.483], [7.32, 5.874, 10.534], [10.056, 7.857, 9.942], [9.26, 3.594, 5.999], [5.319, 1.043, 6.575], [2.765, 2.921, 9.437], [6.329, 6.695, 12.817], [2.672, 1.242, 11.771], [9.29, 6.03, 7.681], [9.034, 8.709, 5.972], [0.013, 8.662, 5.322], [8.076, 6.075, 6.599], [2.578, 8.879, 5.662], [1.52, 6.485, 5.573], [8.101, 0.973, 6.075], [5.869, 10.021, 11.99], [5.979, 6.384, 11.284], [9.607, 7.983, 11.515], [0.145, 8.911, 12.337], [3.565, 8.89, 8.091], [4.25, 2.17, 6.179], [2.654, 10.223, 12.398], [8.018, 1.49, 12.46], [6.91, 5.326, 22.971], [8.905, 1.356, 15.667], [4.198, 5.563, 23.071], [4.242, 9.756, 19.199], [3.946, 9.169, 15.159], [2.787, 9.58, 17.77], [6.166, 0.126, 19.607], [4.314, 1.661, 23.111], [8.222, 0.212, 23.113], [7.309, 5.903, 18.131], [7.954, 0.561, 18.039], [9.489, 6.197, 19.435], [4.972, 5.341, 17.039], [6.979, 7.254, 22.285], [1.416, 3.519, 21.502], [5.276, 7.276, 23.504], [10.496, 3.444, 23.09], [4.259, 7.39, 13.623], [6.059, 7.067, 15.167], [6.43, 4.106, 17.922], [3.237, 1.124, 19.386], [8.571, 9.692, 16.212], [8.471, 1.212, 20.687], [0.667, 10.031, 19.724], [9.572, 9.034, 22.906], [4.446, 3.169, 17.406], [2.516, 2.579, 18.321], [5.202, 1.238, 14.662], [1.063, 8.708, 18.217], [8.038, 8.012, 23.678], [8.325, 6.136, 21.14], [9.188, 5.063, 22.665], [5.705, 1.91, 21.678], [9.824, 0.871, 19.117], [2.728, 2.07, 22.029], [4.908, 5.35, 21.256], [6.934, 3.572, 19.681], [2.344, 4.976, 22.508], [2.993, 10.452, 23.27], [8.497, 8.967, 21.196], [6.4, 3.832, 21.523], [2.029, 4.501, 17.1], [3.265, 9.35, 20.913], [2.193, 3.853, 19.742], [10.271, 6.723, 23.151], [4.187, 8.89, 22.74], [6.054, 7.22, 17.187], [6.626, 0.548, 13.508], [4.645, 3.611, 23.586], [5.506, 10.471, 23.231], [8.033, 3.25, 22.569], [2.531, 1.549, 16.315], [4.855, 8.025, 18.466], [4.132, 0.392, 16.044], [9.752, 4.661, 18.239], [9.399, 1.755, 22.448], [9.557, 8.056, 15.534], [0.22, 0.306, 23.058], [9.63, 3.426, 16.23], [0.578, 1.594, 15.729], [6.842, 0.07, 21.605], [2.57, 3.868, 13.845], [7.325, 3.018, 16.552], [2.891, 7.304, 22.966], [1.701, 0.174, 21.537], [9.795, 7.424, 17.787], [1.308, 6.781, 21.759], [5.813, 8.725, 21.338], [0.375, 1.799, 20.859], [0.006, 5.081, 21.027], [0.85, 8.75, 21.874], [5.548, 0.284, 17.454], [4.307, 4.248, 16.505], [0.813, 0.106, 14.368], [0.968, 3.07, 14.507], [9.703, 7.084, 16.426], [0.773, 7.178, 19.771], [8.452, 3.833, 11.64], [7.342, 8.659, 17.255], [1.951, 7.004, 17.227], [5.566, 7.066, 13.942], [10.346, 10.1, 17.296], [8.534, 2.583, 16.158], [9.748, 4.652, 16.887], [6.639, 0.338, 18.344], [3.441, 8.279, 14.268], [0.532, 2.016, 17.965], [7.523, 9.772, 14.544], [1.985, 5.75, 17.218], [2.11, 8.27, 13.934], [3.91, 4.206, 15.223], [9.806, 5.747, 16.074]]}, "structure_after_r2SCAN": {"cell_angstrom": [10.5, 10.5, 29.0], "elements": "O O O Si O O Si Si O O O O O O Si O O Si Si O O O Si O O Si Si Si Si O O O Si Si O O O O O O O O O Si O Si O O O O O O Si Si Si O Si O Si O Si O O Si O Si Si O O O O O O O Hf Hf O O O Hf O O O Hf O Hf Hf O O O O Hf O Hf O O Hf O Hf O Hf O O Hf O Hf O O O O O O Hf O O O O Hf Hf Hf O O O O O Hf O Hf O O O Hf Hf Hf O O Hf O Hf O O O O O B O O B O O O O B O B B B B O O B O O O", "tags": "01010100010011000111100111110000001010000111001100110011100000001111001121211112211112222111111121111222212212222111221122211112121121122122112111111111111111111111", "positions_angstrom": [[1.491, 1.993, 8.944], [2.474, 4.288, 10.264], [9.067, 2.102, 5.439], [1.458, 9.45, 13.138], [9.126, 8.83, 7.596], [4.742, 5.407, 11.07], [10.117, 4.784, 8.32], [3.852, 3.66, 6.608], [1.049, 8.034, 7.663], [5.56, 7.913, 10.456], [8.272, 7.332, 5.596], [5.706, 0.946, 8.166], [7.143, 2.039, 10.018], [0.341, 10.15, 9.189], [5.2, 6.271, 7.222], [8.322, 10.027, 5.401], [3.523, 3.583, 8.168], [0.487, 1.12, 9.877], [3.101, 5.548, 11.101], [2.525, 5.308, 12.566], [8.1, 8.531, 11.506], [2.605, 4.09, 5.695], [10.39, 8.672, 8.599], [1.15, 1.29, 11.346], [9.48, 6.378, 11.948], [8.355, 2.277, 11.108], [6.728, 9.147, 10.933], [8.798, 5.248, 11.009], [1.323, 4.971, 6.07], [8.034, 4.657, 5.792], [4.728, 7.453, 6.216], [4.507, 6.543, 8.67], [7.152, 0.854, 8.917], [3.943, 8.838, 6.512], [2.891, 7.139, 10.435], [4.949, 4.838, 6.518], [9.919, 4.865, 9.887], [9.481, 3.463, 7.616], [6.614, 1.457, 5.72], [8.233, 0.871, 7.698], [0.058, 4.29, 5.33], [7.156, 9.886, 9.58], [3.301, 2.186, 12.813], [3.923, 7.817, 9.374], [1.112, 4.947, 7.698], [1.286, 8.006, 6.05], [9.558, 1.797, 10.129], [3.524, 1.756, 10.35], [4.82, 10.1, 6.085], [6.773, 6.34, 7.483], [7.355, 5.839, 10.449], [10.06, 7.805, 9.903], [9.26, 3.594, 5.999], [5.319, 1.043, 6.575], [2.774, 2.907, 9.431], [6.44, 6.621, 12.744], [2.741, 1.179, 11.705], [9.29, 6.03, 7.681], [9.034, 8.709, 5.972], [0.013, 8.662, 5.322], [8.076, 6.075, 6.599], [2.578, 8.879, 5.662], [1.52, 6.485, 5.573], [8.101, 0.973, 6.075], [5.93, 10.004, 11.996], [6.026, 6.348, 11.224], [9.627, 7.936, 11.479], [0.188, 8.86, 12.255], [3.565, 8.89, 8.091], [4.25, 2.17, 6.179], [2.701, 10.116, 12.197], [8.134, 1.416, 12.422], [7.195, 5.14, 22.822], [9.088, 1.195, 15.504], [4.483, 5.377, 22.922], [4.549, 9.59, 19.066], [4.046, 9.158, 14.906], [3.097, 9.418, 17.602], [6.465, -0.058, 19.458], [4.599, 1.474, 22.961], [8.507, 0.025, 22.964], [7.583, 5.71, 18.01], [8.247, 0.375, 17.889], [9.791, 6.037, 19.298], [5.239, 5.195, 16.912], [7.264, 7.067, 22.136], [1.701, 3.333, 21.353], [5.561, 7.09, 23.355], [10.781, 3.257, 22.941], [4.359, 7.255, 13.537], [6.181, 7.02, 15.084], [6.678, 3.931, 17.806], [3.58, 0.979, 19.146], [8.823, 9.521, 16.078], [8.758, 1.024, 20.543], [0.965, 9.858, 19.55], [9.857, 8.847, 22.757], [4.697, 3.022, 17.256], [2.787, 2.451, 18.165], [5.403, 1.157, 14.656], [1.352, 8.554, 18.043], [8.323, 7.825, 23.528], [8.61, 5.95, 20.991], [9.473, 4.877, 22.516], [5.99, 1.724, 21.528], [10.104, 0.694, 18.988], [3.013, 1.883, 21.88], [5.193, 5.164, 21.107], [7.216, 3.357, 19.532], [2.629, 4.789, 22.359], [3.278, 10.266, 23.121], [8.782, 8.78, 21.047], [6.685, 3.645, 21.374], [2.281, 4.368, 16.903], [3.55, 9.199, 20.756], [2.496, 3.7, 19.599], [10.556, 6.537, 23.002], [4.472, 8.704, 22.591], [6.325, 7.048, 17.105], [6.802, 0.447, 13.522], [4.93, 3.424, 23.436], [5.791, 10.284, 23.082], [8.318, 3.064, 22.42], [2.744, 1.434, 16.163], [5.118, 7.827, 18.383], [4.321, 0.239, 15.997], [10.042, 4.504, 18.102], [9.684, 1.569, 22.298], [9.815, 7.886, 15.375], [0.505, 0.119, 22.909], [9.834, 3.244, 16.13], [0.772, 1.46, 15.653], [7.127, -0.116, 21.456], [2.751, 3.748, 13.816], [7.527, 2.864, 16.397], [3.176, 7.117, 22.817], [1.986, -0.013, 21.388], [10.09, 7.254, 17.628], [1.593, 6.594, 21.61], [6.098, 8.538, 21.188], [0.664, 1.617, 20.7], [0.295, 4.903, 20.871], [1.135, 8.563, 21.724], [5.852, 0.07, 17.297], [4.595, 4.106, 16.358], [0.951, 0.004, 14.247], [1.148, 2.948, 14.429], [9.957, 6.912, 16.272], [1.085, 7.008, 19.6], [8.449, 3.811, 11.634], [7.648, 8.458, 17.146], [2.218, 6.876, 16.96], [5.674, 6.984, 13.87], [10.64, 9.95, 17.111], [8.732, 2.419, 16.01], [9.98, 4.486, 16.754], [6.93, 0.144, 18.19], [3.54, 8.197, 14.102], [0.793, 1.871, 17.843], [7.682, 9.586, 14.456], [2.254, 5.622, 16.985], [2.212, 8.161, 13.759], [4.206, 4.073, 15.075], [10.013, 5.569, 15.923]]}, "notes_on_the_results": {"known_limit": "The melt's height was fixed by an assumed volume for each oxide, mostly near its crystal's, so the added thickness largely repeats that input, and says little about which volumes suit a glass. Also, the blank's own HfO₂ opens about two Si–O–Si bridges a cell, and leaves about four more oxygens on one Si, so a gain in bridges against the blank needn't mean that a layer makes any. "}, "run_times": ["melt and quench of 2 cells with the learned potential PET-MAD, 64 runs (164 atoms): 2,351 to 4,803 s each on 4 vCPUs (AMD EPYC, Intel Xeon).", "r²SCAN relaxation, 128 runs (164 atoms): 96 to 655 s each on 16 vCPUs (AMD EPYC, Intel Xeon).", "HSE06 single point, 4 runs (164 atoms): 414 to 902 s each on 16 vCPUs (AMD EPYC, Intel Xeon)."]}